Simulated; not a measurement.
{"formula": "Bi14MoO24", "space_group": "P1", "property": "spontaneous polarisation and its reversal", "method": {"name": "r²SCAN, by the Berry phase along a path from a relaxed non-polar structure, at 0 K", "program": "The DFT code, with our own scripts for that structure, the path, the branch and the barrier", "known_error": "The error of these figures isn't known, since our tests against measurement counted no such run."}, "notes": ["References were sought only in the crystal's primitive cell. An antipolar order that needs a larger cell wasn't tried, and could lie far lower, even below the crystal.", "The search can miss a real ferroelectric, as in our tests it did NaNO₂, which reverses by turning its groups.", "Where a cation has a lone pair, as Pb, Bi and Sn can, r²SCAN can greatly overstate the polar distortion, as it did in PbTiO₃ and Sn₂P₂S₆.", "Spin–orbit coupling, which the path leaves out, may narrow the gap along it, and if it closes the gap the polarisation doesn't hold.", "The remaining notes are on the crystal's structure and ground state.", "With spin–orbit coupling a gap in r²SCAN is usually too narrow, so it needn't be nearer the real one than the gap without."], "caution": "Some of these results are doubtful; see the notes after them.", "structure": {"cell": {"a": 8.767, "b": 8.793, "c": 10.585, "alpha": 65.77, "beta": 65.8, "gamma": 89.85}, "sites": [["Bi", "1a", 0, 0, 0], ["Bi", "1a", 0.0249, 0.4947, 0.6617], ["Bi", "1a", 0.1157, 0.9342, 0.3539], ["Bi", "1a", 0.1979, 0.4081, 0.9973], ["Bi", "1a", 0.25, 0.8349, 0.6611], ["Bi", "1a", 0.3368, 0.339, 0.3229], ["Bi", "1a", 0.4061, 0.8055, 0.0034], ["Bi", "1a", 0.5345, 0.7504, 0.318], ["Bi", "1a", 0.5992, 0.2128, -0.0007], ["Bi", "1a", 0.6788, 0.7156, 0.6681], ["Bi", "1a", 0.745, 0.1459, 0.3212], ["Bi", "1a", 0.8145, 0.6225, 0.9784], ["Bi", "1a", 0.9042, 0.0591, 0.6675], ["Bi", "1a", 0.942, 0.5545, 0.3175], ["Mo", "1a", 0.4839, 0.3031, 0.6315], ["O", "1a", 0.0099, 0.8743, 0.8229], ["O", "1a", 0.0727, 0.5807, 0.816], ["O", "1a", 0.0896, 0.399, 0.4183], ["O", "1a", 0.1386, 0.7688, 0.1698], ["O", "1a", 0.1646, 0.0316, 0.5088], ["O", "1a", 0.226, 0.7328, 0.5081], ["O", "1a", 0.2713, 0.209, 0.6973], ["O", "1a", 0.2882, 0.2733, 0.1709], ["O", "1a", 0.3545, 0.6484, 0.9067], ["O", "1a", 0.4717, 0.9462, 0.1619], ["O", "1a", 0.4674, 0.6065, 0.1565], ["O", "1a", 0.4873, 0.4663, 0.6887], ["O", "1a", 0.581, 0.3951, 0.4268], ["O", "1a", 0.5886, 0.9032, 0.4164], ["O", "1a", 0.5984, 0.1497, 0.7002], ["O", "1a", 0.645, 0.2733, 0.1527], ["O", "1a", 0.711, 0.8171, 0.8247], ["O", "1a", 0.769, 0.516, 0.8177], ["O", "1a", 0.7994, 0.7841, 0.1472], ["O", "1a", 0.8468, 0.1549, 0.9057], ["O", "1a", 0.8663, 0.9766, 0.5079], ["O", "1a", 0.9229, 0.6742, 0.5084], ["O", "1a", 0.9603, 0.0917, 0.1755], ["O", "1a", 0.9832, 0.4619, 0.1449]], "relaxed_in": "r²SCAN", "starting_structure": "a calculated one from the Materials Project"}, "values": {"spontaneous_polarisation_μC_per_cm2": null, "switching_barrier_upper_bound_meV_per_atom": null, "polar_well_depth_upper_bound_meV_per_atom": null, "ideal_switching_field_upper_bound_MV_per_cm": null}, "ground_state": {"method": "r²SCAN", "program": "dft", "energy_above_hull_meV_per_atom": 0, "magnetic_order": "none"}, "notes_on_the_results": {"notes": ["Those differ slightly, which adds to the error of any difference between the runs, and can by itself fail a check.", "This run failed a check, so its figures are only in these notes, as calculated, and aren't given as values. The route that was found is so long and so high that it says little of the crystal's own polarisation.", "The polarisation came out as 2.5 μC/cm², along [−1 −0.2 0.71]. The polarisation is the change from the reference, a non-polar structure halfway to the reversed crystal, on the one branch that the Berry phase follows over 10 points of a path from there to the crystal, which are interpolated and not relaxed. It is the charge that this route carries, and one that moves other atoms, or turns whole molecules, can give another size or the opposite sign.", "Relaxed with its symmetry held, the reference has space group I4/m, and came out 110 meV per atom above the crystal.", "With its own axes and origin, it has a = 8.638 Å and c = 17.097 Å, with Bi at 4e (0, 0, 0.3444), Bi at 8h (0.2031, 0.4398, 0), Bi at 16i (0.1095, 0.7047, 0.1678), Mo at 2a (0, 0, 0), O at 8g (0, 0.5, 0.1208), O at 8h (0.0481, 0.2071, 0), O at 16i (0.0808, 0.2539, 0.2539) and O at 16i (0.1382, 0.177, 0.418).", "From the reference to the crystal, the crystal's sites move along the polarisation by Bi1 +0.08, Bi2 +0.08, Bi3 +0.10, Bi4 0.00, Bi5 +0.12, Bi6 +0.05, Bi7 +0.07, Bi8 −0.03, Bi9 +0.01, Bi10 +0.02, Bi11 +0.01, Bi12 +0.05, Bi13 +0.06, Bi14 −0.06, Mo −0.14, O1 +0.11, O2 −0.03, O3 +0.03, O4 +0.01, O5 +0.21, O6 +0.10, O7 −0.04, O8 +0.08, O9 0.00, O10 −0.01, O11 +0.04, O12 +0.29, O13 −1.41, O14 +0.03, O15 +0.54, O16 0.00, O17 0.00, O18 −0.12, O19 +0.03, O20 +0.05, O21 +0.09, O22 0.00, O23 +0.04 and O24 −0.03 Å, measured from the mean of the O atoms. The largest shift in any direction is 2.73 Å, of O.", "Barrier to reversal: at most 319 meV per atom, at 38% of the way from the crystal to the reference. The points between the two are interpolated and not relaxed, so the hump may be far smaller or absent on a better path, and another route could be easier. Without the hump, the barrier would be the reference's own height.", "No switching field is given, since the polarisation, as interpolated over 8 even steps, grows only slowly along part of the path, or falls there.", "The path has a gap at every point that was calculated, and the reference's is 0.27 eV.", "The search found only far references, which take a large shear, or a shift of over 1.2 Å for some atom or 0.56 Å as a root mean square. A real crystal may well not switch by so long a route.", "A path with a barrier of over 300 meV per atom doesn't show that a field could reverse the crystal.", "The remaining notes are on the crystal's structure and ground state.", "The ground state's band edges weren't searched for again with spin–orbit coupling, so its gap with that may be too wide.", "Without spin–orbit coupling, a wide gap in r²SCAN of an oxide of Bi is typically within about 10% of the measured edge of absorption."]}, "run_times": {"this_property": ["r²SCAN relaxation (39 atoms, 3×3×3 k-mesh, 16 steps): 6.8 min on 4 vCPUs (Intel Xeon 6975P-C).", "r²SCAN relaxation (39 atoms, 36 k-points, 2 steps): 21 s on 16 vCPUs (AMD EPYC).", "r²SCAN relaxation (39 atoms, 72 k-points, 2 steps): 4 s on one H100 GPU.", "r²SCAN single point with band energies, 2 runs (39 atoms, 45 k-points): 4 s (bands at 68 k-points) and 5 s (bands at 177 k-points) on one H100 GPU.", "r²SCAN single point with Berry-phase polarisation, 7 runs (39 atoms, 3×3×3 k-mesh): 47 s to 5.9 min each on 4 vCPUs, summing to 15 min.", "r²SCAN single point with Berry-phase polarisation, 2 runs (39 atoms, 3×3×3 k-mesh): 23 to 24 s each on 16 vCPUs (Intel Xeon).", "r²SCAN single point with Berry-phase polarisation (39 atoms, 3×3×3 k-mesh): 9.2 min on 4 vCPUs (Intel Xeon 6975P-C).", "Together these used 2.3 vCPU-hours and 13 s of an H100."]}}